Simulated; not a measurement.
{"formula": "Na3Ca2AmO6", "space_group": "C2/m", "property": "orbital make-up of the electronic states", "method": {"name": "r²SCAN, with Löwdin's projections of the states", "program": "our DFT code", "known_error": "In our tests on 61 crystals, our DFT code and VASP agreed within 0.05 eV on a centre and 1 point on a share nine times in ten, but another choice of orbitals often changes a share by 10 to 60% of itself, and typically moves a centre by 0.1 eV, or by 0.3 for an early metal's d and 0.7 for a metal's p."}, "notes": ["Our DFT code projects the states on free atoms' orbitals, made orthogonal by Löwdin's method, and our own script averages over energy, so counts and shares are approximate.", "A shell's centre is the mean energy of the middle 80% of its filled states, over all its element's atoms, and its marks are the means around their 10% and 90% points. Its count includes its share of the bonds, so a formally empty shell has one too.", "What a shell has below the lowest energy that is counted, as in the 2s bands of N, O and F, is left out, so its count can be short.", "Energies are from the valence-band top, and states are counted down to −12 eV. A shell may have gaps between its marks, so its centre is a mean and needn't be a level. Weight in a distant band can pull a mark far out, and the centre too.", "In reality the 5f states of Am are much changed by spin–orbit coupling and by correlation, which are left out, so their figures are only a rough guide.", "The shares of the highest filled and the lowest empty state are means over any states that are degenerate with them. Those within 0.3 eV can differ, since a flatter band nearby can outweigh that state.", "The rest of the states lies in shells that aren't named, such as most elements' outer s, or in no orbital, as between the atoms. Most metals' empty p shells aren't projected on, so their neighbours' counts and shares take in part of that weight.", "The empty d shell of Ca is projected on for the shares, and not for the counts.", "The d shells of Ca and Am are wide enough to take in part of the neighbours' states, so their weight in the filled states can be too high.", "The remaining notes are on the crystal's structure and ground state.", "Nearly all the compounds of Am from which the hull is built are copies of like elements' compounds, so a missing competing phase is likelier than usual.", "A partly filled 5f shell has several states in r²SCAN, and a calculation can end in one that is up to 0.1 eV per atom above the lowest, with another gap and another ranking of the magnetic orders. In our tests against measurement, r²SCAN bound trivalent americium too weakly, by about 0.8 eV for each Am atom, and tetravalent by 0.4. So it can make americium divalent where it really isn't.", "r²SCAN puts the filled 5f levels of americium too high and the empty ones too low, so the real gap may be much wider than r²SCAN's, as it was by 1.5 to 2 eV in our tests of three dioxides.", "With spin–orbit coupling a gap in r²SCAN is usually too narrow, so it needn't be nearer the real one than the gap without.", "r²SCAN can choose the wrong magnetic order, or give one to a crystal that really has none."], "caution": "The crystal's structure or ground state is in some doubt; see the notes after the results.", "structure": {"cell": {"a": 5.871, "b": 10.167, "c": 5.814, "beta": 109.89}, "sites": [["Na", "2a", 0, 0, 0], ["Na", "4g", 0, 0.3336, 0], ["Ca", "4h", 0, 0.1669, 0.5], ["Am", "2d", 0, 0.5, 0.5], ["O", "4i", 0.2658, 0, 0.7123], ["O", "8j", 0.2264, 0.3464, 0.7186]], "relaxed_in": "r²SCAN", "starting_structure": "a guess, made by putting other elements into another crystal's structure, with its cell estimated from like compounds, by learned potentials and a fit to DFT's volumes"}, "values": {"filled_shells": {"Am 6d": {"electrons_per_atom": 1.6, "centre_eV": -3.08, "lower_mark_eV": -3.5, "upper_mark_eV": -2.4}, "Am 5f": {"electrons_per_atom": 5.8, "centre_eV": -1.16, "lower_mark_eV": -2.5, "upper_mark_eV": -0.1}, "O 2p": {"electrons_per_atom": 5.0, "centre_eV": -2.13, "lower_mark_eV": -3.2, "upper_mark_eV": -1.1}}, "shares_within_0.3_eV_of_the_valence_band_top_percent": {"Am 5f": 67, "O 2p": 29, "Ca 3d": 1, "the rest": 2}, "shares_within_0.3_eV_of_the_conduction_band_bottom_percent": {"Am 5f": 58, "O 2p": 33, "Ca 3d": 3, "the rest": 6}, "shares_of_the_highest_filled_state_percent": {"Am 5f": 57, "O 2p": 41, "Ca 3d": 1, "the rest": 2}, "shares_of_the_lowest_empty_state_percent": {"Am 5f": 63, "O 2p": 25, "Ca 3d": 3, "the rest": 9}, "other_spins_edge_below_the_valence_band_top_eV": 1.01, "other_spins_edge_above_the_conduction_band_bottom_eV": 1.65, "top_and_bottom_have_opposite_spins": false}, "ground_state": {"method": "r²SCAN", "program": "our DFT code", "energy_above_hull_meV_per_atom": 0, "magnetic_order": "ferromagnetic", "kind_of_order_is_decided_in_this_method": false}, "notes_on_the_results": {"notes": ["The remaining notes are on the crystal's structure and ground state.", "The ground state's moments on americium are the spins alone, without the orbital moments that spin–orbit coupling brings. The real moments on americium, and their order, may be quite different, or they may vanish.", "The magnetic order is undecided, since the lowest states are too close to rank with confidence.", "The gap depends on the order: in r²SCAN and on the same k-points, another state, with opposed spins and no net moment, has a gap that is 0.11 eV wider."]}, "run_times": {"this_property": ["Our DFT code, r²SCAN single point with density of states, 2 runs (12 atoms, 5×5×5 k-mesh, 1,440-point k-mesh for the density of states, spin-polarised): 57 to 68 s each on 16 vCPUs (Intel Xeon).", "Of these, the runs added for the analysis of the shells (methods run: r²SCAN) used 15 vCPU-minutes.", "Of these, the runs added for the analysis of the band edges (methods run: r²SCAN) used 18 vCPU-minutes.", "A calculation may also rest on runs that weren't added for it."]}}